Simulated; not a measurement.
{"formula": "CaMnFeGe2", "space_group": "I-4m2", "property": "magnetocrystalline anisotropy and orbital moments", "method": {"name": "r²SCAN with spin–orbit coupling, in the projected form, by second variation, summed by tetrahedra", "program": "dft", "known_error": "On 20 ferromagnetic metals in our tests, given their measured structures and orders, it had the measured easy direction for 16 and the anisotropy constant within a factor of two for 10, but another order can reverse its sign. r²SCAN has no unique form for spins that can tilt. On 60 random magnets with small cells, in the DFT code but with smearing, older PAW data and coarser k-meshes, the spin–orbit part in its multicollinear form, which we trust less, differed from the projected form's by a median of 21%, and had the other sign for 6. In the projected form, second variation came within 10% of self-consistent runs for 56 of the 58 of those that had both."}, "notes": ["In the calculated order, spins are opposed in all of the Fe–Mn pairs at 2.87 Å and in none of the Fe–Fe pairs at 4.06 Å. The real crystal's pattern can be another.", "The anisotropy is for 0 K, and includes the dipolar energy. We haven't tested the orbital moments against measurements.", "The remaining notes are on the crystal's structure and ground state.", "r²SCAN puts the magnetic metals Cr, Fe and Co too low in energy beside many of their compounds, so one that has been made can seem unstable, most of all where that element is among its competing phases.", "r²SCAN can give a metal moments that are too large, or that the real one lacks, and can choose the wrong order."], "structure": {"cell": {"a": 4.061, "c": 10.906}, "sites": [["Ca", "2a", 0, 0, 0], ["Mn", "2c", 0, 0.5, 0.25], ["Fe", "2d", 0, 0.5, 0.75], ["Ge", "4e", 0, 0, 0.3799]], "relaxed_in": "r²SCAN", "starting_structure": "a calculated one from the Materials Project"}, "values": {"anisotropy_constant_MJ_per_m3": 0.51, "anisotropy_energy_meV_per_magnetic_atom": 0.14, "easy_axis": "c", "direction_is_clear_of_the_k_point_error": true, "orbital_moments_μB": {"spins along c": {"Mn": 0.014, "Fe": 0.06}, "spins along a": {"Mn": 0.017, "Fe": 0.065}}}, "ground_state": {"method": "r²SCAN", "program": "dft", "energy_above_hull_meV_per_atom": 54, "magnetic_order": "antiferromagnetic"}, "notes_on_the_results": {"notes": ["Spin–orbit coupling is added to the collinear state by second variation. In r²SCAN the spin moments within atomic spheres are Mn ±3.50, Fe ±2.84, Ge ±0.06 μB. The magnetic atoms are taken to be those of Mn and Fe.", "The easy axis is c. Spins at right angles to it, along a, cost 0.143 meV per magnetic atom more, so K = 0.51 MJ/m³, to within about 0.01 from the k-points and how they are summed.", "In meV per magnetic atom, the energy along a less that along c is made of +0.099 from spin–orbit coupling in second variation with smearing, +0.001 from removing the smearing and +0.043 from the dipolar fields between the atoms (without a sample's shape). Half the change in each element's spin–orbit energy is Ca +0.000, Mn +0.019, Fe +0.002, Ge +0.081. That splits what two elements cause together equally between them, and would add up to the first part if second order were exact.", "Orbital moments are means over a site's atoms, projected on orthogonalised (Löwdin) atomic orbitals, in second variation, and positive where parallel to the atom's spin.", "The dipolar part is summed over the spin density of the run without spin–orbit coupling. It leaves out each atom's field on itself, taking an atom to be all the points that lie nearest to it. With touching spheres as the atoms, it would be +0.041 meV per magnetic atom, in place of +0.043.", "In its projected form, r²SCAN sees the spin density only along the direction that is being tested, so a tilt of the spins away from that direction has no exchange field.", "The finest k-mesh has 1,600 points. The directions' energies are summed on it by tetrahedra, which have no smearing but converge more slowly with the k-mesh. The density, the spin and orbital moments and the elements' shares have a Gaussian smearing of 0.1 eV. The PAW data and the cutoff, of 561 eV, are the defaults of the DFT code."]}, "run_times": {"this_property": ["r²SCAN single point (10 atoms, 200 k-points, spin-polarised): 24 s on 4 vCPUs (Intel Xeon).", "NumPy and SciPy, dipolar sum over the spin density: 4 s on 4 vCPUs (Intel Xeon).", "r²SCAN single point with force-theorem magnetic anisotropy, continued from the converged state (10 atoms, 200 k-points, 1,600-point k-mesh for the non-self-consistent bands, spin-polarised): 4.3 min on 4 vCPUs (Intel Xeon).", "Together these used 19 vCPU-minutes."]}}